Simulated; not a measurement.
{"title": "Selective deposition: binding and first reactions of CoCp(CO)₂ [dicarbonyl(cyclopentadienyl)cobalt] on TiN(111), with a full layer of O in the places of the next N, and H on one O in three", "notation": "A star marks what is bound to the surface. Cp is cyclopentadienyl and CO is carbonyl.", "series": [{"series": "Selective deposition: CoCp(CO)₂ [dicarbonyl(cyclopentadienyl)cobalt] on each surface", "what_changes": "the surface"}, {"series": "Selective deposition: each precursor on TiN(111), with a full layer of O in the places of the next N, and H on one O in three", "what_changes": "the precursor"}], "method": {"slab": "The slab was cut from the bulk crystal, with 7 atomic layers, of which 4 are Ti. The lowest 3 are held at the bulk's places. A held layer of O covers its back. For this record DFT relaxed all but the 48 held atoms of the slab's 112 (Ti₄₈N₃₆H₄O₂₄), in a periodic cell of 10.35 by 10.35 Å at 120° (0.93 nm²) that is 30 Å high.", "dft": "Plane-wave PAW DFT in our DFT code, with a cutoff of 540 eV (around which the plane waves fade out), a 3×3 mesh of k-points shifted from Γ by 0.5 and 0.5 of a step, Gaussian smearing of 0.2 eV and a dipole correction. Each gas is one molecule in a box, at the same cutoff. Structures were converged on r²SCAN+rVV10's own forces, to 0.03 eV/Å unless a doubt says otherwise, by our optimiser, in which a learned potential only chooses the next point. Each energy is then a single point with a search for lower electronic states, magnetic ones included. The values in optB88-vdW, rev-vdW-DF2 and RPBE are such single points on r²SCAN+rVV10's structures, and not those methods' own minima or saddles. RPBE has no dispersion term, so can put a state that dispersion binds, as it does a large adsorbed molecule, far too high.", "search_for_poses": "Poses of the whole molecule were proposed by the learned potential PET-MAD-S 1.6.0 and another learned potential, from 240 starts and by brief heating. DFT relaxed 6 of the lowest. The bound state is the lowest that stayed whole, of those and of the reactions' own starts, and a lower one may exist.", "search_for_reactions": "The sorts of reaction were chosen by rule, from the molecule's groups and the face's sites. Each was searched with the potential PET-MAD (PET-MAD-S 1.6, learned from r²SCAN without spin), with D3(BJ) added, from many docked starts at a few sites of each kind and from the lowest poses, by climbing from half-made bonds and by driving them. DFT followed the likeliest paths of the likeliest sorts, going by their tops and by how firmly their products are held. A product is its own path's, and a lower one may lie at another site. A saddle has a negative curvature in DFT, and was followed down on both sides. No barrier was searched for between the gas, the bound state and a path's own start. A lower path, or another reaction altogether, may exist.", "warnings": "The optimiser's points go through the program's interface for dynamics, which can warn of a trajectory's energy whenever the search jumps to an unrelated structure. A real change of electronic state at a given structure shows against its single point, and is then listed as a doubt.", "states": "All of these are r²SCAN+rVV10's, unless a key names another method. An atom's number is its place in the cell, and a bonded neighbour is any atom within about 1.3 times the sum of the covalent radii, which at a saddle can be a mere contact. Energies count from the surface before the step, with any arriving gas far away. An imaginary wavenumber is from DFT's curvature along a direction that the optimiser's model gave, so its size is a lower limit. Atoms' moments are Hirshfeld's. Where a molecule has no bound empty level, its LUMO is a state of its box. The dipole is the whole cell's, and is positive where its positive end is on top. Lists of vibrations hold the other atoms still, and so can give a smaller imaginary one. Positions are those of the molecule and the atoms that hold it, with the vacuum along +z."}, "known_errors": ["This method's transition states missed our check against measurements: r²SCAN+rVV10 put 18 of 19, mostly of small molecules on silicon and metals, lower against the gas than experiments do, and was off by 0.38 eV on average (76% of their mean size, or 3.7 decades in a rate at 250 °C), and rev-vdW-DF2 by 0.30 eV (59%). A second check judged r²SCAN+rVV10's mean errors by pass marks that we fixed beforehand. Its measurements are mostly of small molecules, and its desorptions mostly of weakly bound ones, near 200 K. The 55 free-energy barriers to desorption from metals were 22% off, mostly too high, which passes, but is no better than guessing one value for all (rev-vdW-DF2 was 30% off, mostly too low, and misses). Without Au and Ag r²SCAN+rVV10's error is 32%, which would miss. The 31 on bare oxides and graphite were 18% off, which passes (rev-vdW-DF2 was 29% off, and misses). The 20 prefactors of desorption were 1.5 decades off, mostly too high, which only just passes, but is no better than guessing one value for all. The 16 free-energy barriers to a first reaction on metals were 26% off, mostly too low, which misses (rev-vdW-DF2 was 26% off, mostly too low, and misses). The 14 free-energy barriers to a layer's decomposition on metals were 51% off, mostly too high, which misses, and is no better than guessing one value for all (rev-vdW-DF2 was 50% off, and misses). The worst was four times too high, in a perfect layer that left its fragments no free site, and 3 more layers gave no value. The 10 chances that a precursor reacts at a collision were 4.2 decades off, too high in 8, which misses, and is no better than guessing one value for all (rev-vdW-DF2 was 4.0 decades off, too high in 8, and misses). About half of those references are our estimates from the dose that saturates a face, whereas the calculation is for its best site. The 12 chances that H₂ or CH₄ reacts at a collision with a metal were 1.6 decades off, too high in 12, which passes (rev-vdW-DF2 was 1.0 decades off, too high in 10, and passes). The 43 full layers' densities were 27% off, which misses. On metals the outcome was right for 42 of 43 molecules that react on heating, and 18 of 27 that leave whole, which misses. Another 5 of its slowest cases hadn't ended. No rate was checked for a precursor of Mo, Ru or Hf, on a native oxide, or for any precursor on a layer.", "In r²SCAN+rVV10, 39 bound states moved by 0.02 eV on average (1% of the binding), and by 0.2 eV at most. The tops of 34 fastest reactions moved by 0.11 eV (11% of the barrier): four were lower by 0.1 to 0.5 eV, and three were higher, the worst by 0.8 and 1.2 eV. Once a slower reaction's top fell by 0.5 eV, which made it the fastest. Both searches share their potentials and their rules for sites, so they can miss the same path.", "Four cases with cobalt's spin, three of them on its oxide, were repeated in VASP as r²SCAN+rVV10 single points. Of their 14 energies, 12 agree within 0.03 eV (by 1% of their mean size, on average). The other two are 0.4 and 1.1 eV higher in VASP (32% and 24%), which kept another spin in the first, and probably another electronic state in the second. Two repeats on the metal didn't finish.", "Outside the rates, energies are electronic ones, extrapolated to no smearing, with no zero-point, thermal or entropy terms and no spin–orbit coupling. They hold for this slab and coverage, and the slab's size wasn't varied for this case.", "The face is one ideal slab, without steps, defects or impurities other than any that its description names, and it carries one such molecule in each cell.", "These are calculated steps on ideal slabs, and no forecast of whether or where a film grows, even where the methods agree. A rule that we built on such steps called 22 of 50 published cases of selective deposition rightly (44%), where always saying “no selectivity” gets 25.", "Our oxidised TiN ends in a closed, ordered layer, in which each O is bonded to three Ti, with no terminal OH or open Ti. In r²SCAN+rVV10 at 250 °C, eight inhibitors reacted 3 to 26 decades more slowly on it than on our amorphous TiO₂, so a real, disordered oxide on TiN may be far more reactive."], "doubts": ["The full, ordered layer is an idealised ending."], "binding": {"value": {"quantity": "adsorption energy, which is negative where it binds. With its sign turned it's the barrier to desorption, if none lies in the way of adsorption", "eV": {"r²SCAN+rVV10": -0.98, "optB88-vdW": -1.03, "rev-vdW-DF2": -0.84, "RPBE": 0.13}, "agreement": "The slab's 3 methods with dispersion agree on the sign, and span 0.19 eV, or 19% of r²SCAN+rVV10's value. RPBE, without dispersion, has the opposite sign to r²SCAN+rVV10."}, "relaxed_poses_above_the_lowest_in_r²SCAN+rVV10_eV": "0.00, 0.00, 0.00, 0.00, 0.24, 0.45. These are the relaxations' own energies, before any search for a lower magnetic state.", "held_by": "2 hydrogen bonds between its O and the face's H", "shortest_distances_Å": {"its O to the face's H": 2.25}, "states": {"the surface alone": {"bonded_neighbours_Å": {"H86": "O85 0.96", "H89": "O88 0.96"}, "bader_charges_e": {"H86": 0.61, "H89": 0.61}, "work_function_eV": 3.53, "dipole_e_Å": 1.23}, "the free molecule": {"bonded_neighbours_Å": {"Co113": "C124 1.71, C126 1.71, C115 2.05, C118 2.06, C117 2.09, C114 2.09, C116 2.09", "O127": "C126 1.15"}, "bader_charges_e": {"Co113": 0.68, "O127": -1.19}, "homo_lumo_gap_eV": {"r²SCAN+rVV10": 3.02}}, "the bound molecule": {"bonded_neighbours_Å": {"H86": "O85 0.98", "H89": "O88 0.96", "Co113": "C124 1.72, C126 1.72, C116 2.06, C118 2.06, C117 2.09, C114 2.10, C115 2.11", "O127": "C126 1.15"}, "bader_charges_e": {"H86": 0.59, "H89": 0.62, "Co113": 0.65, "O127": -1.2, "sum over the atoms from the gas": 0.06}, "work_function_eV": 3.01, "dipole_e_Å": 1.49}}, "vibrations": {"method": "r²SCAN+rVV10, harmonic, with imaginary wavenumbers written as negative", "moving_atoms": "C7H5CoO2", "zero_point_energy_less_the_reactants_eV": 0.03, "wavenumbers_per_cm": [3246, 3227, 3223, 3202, 3190, 2068, 2013, 1466, 1432, 1378, 1369, 1286, 1133, 1086, 1073, 1034, 1013, 959, 933, 897, 882, 852, 846, 816, 647, 616, 612, 599, 572, 552, 491, 407, 370, 363, 347, 145, 124, 110, 91, 86, 68, 59, 37, 28, 22]}, "positions_Å": "O85 -2.59 7.44 15.35; H86 -2.59 7.27 16.31; O88 0.00 2.99 15.38; H89 -0.02 3.09 16.34; Co113 -2.57 6.57 18.49; C114 -1.82 8.52 18.24; C115 -3.23 8.55 18.22; C116 -3.70 7.99 19.46; C117 -2.58 7.66 20.27; C118 -1.42 7.95 19.50; H119 -1.16 8.84 17.45; H120 -3.85 8.90 17.41; H121 -4.73 7.85 19.73; H122 -2.60 7.24 21.26; H123 -0.40 7.78 19.81; C124 -3.79 5.42 18.12; O125 -4.58 4.61 17.93; C126 -1.36 5.41 18.11; O127 -0.58 4.58 17.92"}, "reactions": [{"sort": "exchange of its C₅H₅ with the face's O–H", "equation": "O–H* + CoCp(CO)₂ → O–Co(CO)₂* + CpH", "outcome": "All the structures that it had calculated, on any proposed path, were then linked to their near neighbours. The top that is given is the highest structure on the lowest such chain from the whole molecule to a product of this sort, perhaps at another site. That product is the one given on the surface. The products apart are the first search's, at the same site. Any doubts or notes on a saddle or a path are the first search's.", "doubts": ["Its top is the highest structure on the lowest way through all that DFT's search calculated, and may be no true saddle.", "Some of these results are doubtful; see the notes after them."], "values": [{"quantity": "barrier, from the bound molecule to the approximate top", "eV": {"r²SCAN+rVV10": 1.17, "optB88-vdW": 1.14, "rev-vdW-DF2": 1.19, "RPBE": 1.08}, "agreement": "The slab's 3 methods with dispersion span 0.05 eV, or 4% of r²SCAN+rVV10's value."}, {"quantity": "energy of the approximate top, from the reactants apart", "eV": {"r²SCAN+rVV10": 0.19, "optB88-vdW": 0.11, "rev-vdW-DF2": 0.35, "RPBE": 1.22}, "agreement": "The slab's 3 methods with dispersion agree on the sign, and span 0.24 eV, or 126% of r²SCAN+rVV10's value. RPBE, without dispersion, has the same sign as r²SCAN+rVV10."}, {"quantity": "reaction energy with all the products on the surface, from the reactants apart", "eV": {"r²SCAN+rVV10": -0.18, "optB88-vdW": -0.19, "rev-vdW-DF2": 0.2, "RPBE": 1.29}, "agreement": "The slab's 3 methods with dispersion disagree on the sign, and span 0.39 eV, or 217% of r²SCAN+rVV10's value. RPBE, without dispersion, has the opposite sign to r²SCAN+rVV10."}, {"quantity": "reaction energy with the by-product in the gas, from the reactants apart", "eV": {"r²SCAN+rVV10": 0.67, "optB88-vdW": 0.83, "rev-vdW-DF2": 1.1, "RPBE": 1.2}, "agreement": "The slab's 3 methods with dispersion agree on the sign, and span 0.43 eV, or 64% of r²SCAN+rVV10's value. RPBE, without dispersion, has the same sign as r²SCAN+rVV10."}, {"quantity": "desorption energy of the by-product, which includes the surface's relaxation afterwards, with no barrier searched for", "eV": {"r²SCAN+rVV10": 0.85, "optB88-vdW": 1.02, "rev-vdW-DF2": 0.9, "RPBE": -0.08}, "agreement": "The slab's 3 methods with dispersion agree on the sign, and span 0.17 eV, or 20% of r²SCAN+rVV10's value. RPBE, without dispersion, has the opposite sign to r²SCAN+rVV10."}], "states": [{"state": "the approximate top", "lengths_Å": {"H94–C114": 1.42, "Co113–O93": 3.61, "O93–H94": 2.27, "Co113–C114": 2.07, "Co113–C115": 2.13, "Co113–C116": 2.19, "Co113–C117": 2.25, "Co113–C118": 2.23}, "bonded_neighbours_Å": {"O93": "Ti82 1.97, Ti79 1.97, Ti83 1.99", "H94": "Co113 1.56", "Co113": "H94 1.56, C124 1.76, C126 1.77, C114 2.07, C115 2.13, C116 2.19, C118 2.23, C117 2.25", "C114": "H119 1.09, C115 1.46, C118 1.46, Co113 2.07", "C115": "H120 1.08, C116 1.40, C114 1.46, Co113 2.13", "C116": "H121 1.08, C115 1.40, C117 1.44, Co113 2.19", "C117": "H122 1.08, C118 1.39, C116 1.44, Co113 2.25", "C118": "H123 1.08, C117 1.39, C114 1.46, Co113 2.23"}, "bader_charges_e": {"O93": -1.24, "H94": 0.04, "Co113": 0.7, "C114": -0.1, "C115": -0.1, "C116": -0.1, "C117": -0.08, "C118": -0.08}, "moments_muB": {"cell": 0.81, "O93": 0.0, "H94": -0.01, "Co113": 0.61, "C114": 0.0, "C115": 0.02, "C116": 0.02, "C117": 0.03, "C118": 0.05}, "work_function_eV": 3.25, "dipole_e_Å": 1.37}, {"state": "the surface after the step", "is": "a minimum", "lengths_Å": {"Co113–O93": 1.99}, "bonded_neighbours_Å": {"O93": "Co113 1.99, Ti79 2.04, Ti83 2.04, Ti82 2.07", "Co113": "C126 1.80, C124 1.82, O93 1.99, O98 2.07"}, "bader_charges_e": {"O93": -1.3, "Co113": 1.01}, "moments_muB": {"cell": 1.68, "O93": 0.04, "Co113": 1.74}, "work_function_eV": 4.06, "dipole_e_Å": 0.95, "other_bonds_since_the_reactants": "O98–Co113 formed"}, {"state": "the products together on the surface", "bonded_neighbours_Å": {"O93": "Ti82 2.04, Ti83 2.04, Ti79 2.04, Co113 2.06", "H94": "C114 1.09", "Co113": "C126 1.78, C124 1.78, C116 2.13, C115 2.14, O93 2.06", "C114": "H94 1.09, H119 1.10, C118 1.50, C115 1.51", "C115": "H120 1.08, C116 1.40, C114 1.51, Co113 2.14", "C116": "H121 1.08, C115 1.40, C117 1.47, Co113 2.13", "C117": "H122 1.08, C118 1.35, C116 1.47", "C118": "H123 1.08, C117 1.35, C114 1.50"}, "bader_charges_e": {"O93": -1.29, "H94": 0.06, "Co113": 0.87, "C114": 0.02, "C115": -0.13, "C116": -0.13, "C117": -0.04, "C118": -0.02}, "moments_muB": {"cell": 1.34, "O93": 0.03, "H94": 0.0, "Co113": 1.34, "C114": 0.01, "C115": 0.0, "C116": 0.0, "C117": 0.0, "C118": 0.04}, "work_function_eV": 3.84, "dipole_e_Å": 1.07}], "vibrations_at_its_top": {"method": "r²SCAN+rVV10, harmonic, with imaginary wavenumbers written as negative", "moving_atoms": "C7H8CoO3", "zero_point_energy_less_the_reactants_eV": -0.17, "wavenumbers_per_cm": [3627, 3578, 3243, 3229, 3223, 3210, 3150, 2011, 1968, 1841, 1475, 1434, 1389, 1323, 1271, 1172, 1112, 1080, 1066, 1006, 995, 914, 889, 878, 836, 830, 806, 764, 691, 686, 675, 637, 630, 554, 533, 508, 491, 479, 470, 416, 405, 355, 308, 295, 255, 160, 131, 110, 96, 88, 80, 64, 45, 30, 25, 17, -488]}, "positions_Å": {"the approximate top": "Ti79 0.85 7.47 14.31; Ti82 3.45 5.97 14.31; Ti83 3.45 8.97 14.28; O93 2.59 7.46 15.24; H94 2.41 8.50 17.25; Co113 1.53 8.51 18.53; C114 3.46 7.96 18.04; C115 3.52 8.80 19.23; C116 2.83 8.17 20.26; C117 2.42 6.87 19.80; C118 2.84 6.71 18.48; H119 4.15 8.03 17.20; H120 3.95 9.79 19.26; H121 2.66 8.56 21.25; H122 1.86 6.15 20.37; H123 2.63 5.88 17.82; C124 0.95 10.17 18.41; O125 0.45 11.17 18.15; C126 -0.04 7.83 18.10; O127 -1.13 7.53 17.88", "the surface after the step": "Ti79 0.88 7.46 14.32; Ti82 3.44 5.93 14.20; Ti83 3.45 9.00 14.28; O93 2.64 7.46 15.35; O98 5.13 6.02 15.34; Co113 3.89 6.86 16.78; C124 3.31 5.49 17.82; O125 2.98 4.64 18.50; C126 4.88 7.80 17.96; O127 5.53 8.36 18.71"}, "notes_on_the_results": {"doubts": ["A lower electronic state turned up at intermediate 1, and was relaxed there. The path itself was followed in a higher one.", "The single point of saddle 1 has a force of 0.15 eV/Å, where the run that made its structure had 0.02. That run had no spin, and the single point has moments.", "The single point of saddle 2, whose energy is the one used, lies 0.07 eV below the run that made its structure, so the two are probably in different electronic states.", "The single point of the path's end has a force of 0.16 eV/Å, where the run that made its structure had 0.01. That run had no spin, and the single point has moments."]}}, {"sort": "loss of its CO to the gas", "equation": "CoCp(CO)₂ → Co(C₅H₅)(CO)* + CO", "reacting_bonds": {"where_the_path's_search_began": "at an O atom bonded to three Ti", "bonds_to_form": ["Co113–O95"], "bonds_to_break": ["Co113–C126"]}, "outcome": "One saddle was found on the path.", "doubts": ["Some of these results are doubtful; see the notes after them."], "values": [{"quantity": "barrier, from the bound molecule to the highest saddle", "eV": {"r²SCAN+rVV10": 2.0, "optB88-vdW": 1.9, "rev-vdW-DF2": 1.98, "RPBE": 2.36}, "agreement": "The slab's 3 methods with dispersion span 0.10 eV, or 5% of r²SCAN+rVV10's value."}, {"quantity": "energy of the highest saddle, from the reactants apart", "eV": {"r²SCAN+rVV10": 1.03, "optB88-vdW": 0.87, "rev-vdW-DF2": 1.14, "RPBE": 2.49}, "agreement": "The slab's 3 methods with dispersion agree on the sign, and span 0.27 eV, or 26% of r²SCAN+rVV10's value. RPBE, without dispersion, has the same sign as r²SCAN+rVV10."}, {"quantity": "reaction energy with all the products on the surface, from the reactants apart", "eV": {"r²SCAN+rVV10": 0.83, "optB88-vdW": 0.68, "rev-vdW-DF2": 0.97, "RPBE": 2.29}, "agreement": "The slab's 3 methods with dispersion agree on the sign, and span 0.29 eV, or 35% of r²SCAN+rVV10's value. RPBE, without dispersion, has the same sign as r²SCAN+rVV10."}, {"quantity": "reaction energy with the by-product in the gas, from the reactants apart", "eV": {"r²SCAN+rVV10": 1.12, "optB88-vdW": 0.99, "rev-vdW-DF2": 1.21, "RPBE": 2.16}, "agreement": "The slab's 3 methods with dispersion agree on the sign, and span 0.22 eV, or 20% of r²SCAN+rVV10's value. RPBE, without dispersion, has the same sign as r²SCAN+rVV10."}, {"quantity": "desorption energy of the by-product, which includes the surface's relaxation afterwards, with no barrier searched for", "eV": {"r²SCAN+rVV10": 0.29, "optB88-vdW": 0.31, "rev-vdW-DF2": 0.23, "RPBE": -0.14}, "agreement": "The slab's 3 methods with dispersion agree on the sign, and span 0.08 eV, or 28% of r²SCAN+rVV10's value. RPBE, without dispersion, has the opposite sign to r²SCAN+rVV10."}], "states": [{"state": "the saddle", "is": "a saddle", "energy_eV": 1.03, "lengths_Å": {"Co113–O95": 2.09, "Co113–C126": 2.41}, "angles_deg": {"C126–Co113–O95": 86}, "imaginary_wavenumber_per_cm": 106, "bonded_neighbours_Å": {"O95": "Ti83 2.01, Ti75 2.07, Ti80 2.08, Co113 2.09", "Co113": "C124 1.69, C114 2.03, C118 2.11, C117 2.18, C115 2.19, C116 2.25, O95 2.09", "C126": "O127 1.15"}, "bader_charges_e": {"O95": -1.27, "Co113": 0.8, "C126": 1.0}, "moments_muB": {"cell": 0.01, "O95": 0.0, "Co113": 0.12, "C126": -0.04}, "work_function_eV": 3.86, "dipole_e_Å": 1.06}, {"state": "the path's end", "is": "a minimum", "energy_eV": 0.83, "lengths_Å": {"Co113–O95": 1.96, "Co113–C126": 3.69}, "bonded_neighbours_Å": {"O95": "Co113 1.96, Ti83 2.01, Ti75 2.05, Ti80 2.06", "Co113": "C124 1.70, C114 2.03, C118 2.04, C117 2.14, C115 2.15, C116 2.16, O95 1.96", "C126": "O127 1.13"}, "bader_charges_e": {"O95": -1.27, "Co113": 0.76, "C126": 1.19}, "work_function_eV": 3.7, "dipole_e_Å": 1.14}, {"state": "the surface after the step", "is": "a minimum", "lengths_Å": {"Co113–O95": 1.96}, "bonded_neighbours_Å": {"O95": "Co113 1.96, Ti83 2.01, Ti75 2.05, Ti80 2.06", "Co113": "C124 1.70, C114 2.03, C118 2.04, C117 2.14, C115 2.15, C116 2.16, O95 1.96"}, "bader_charges_e": {"O95": -1.27, "Co113": 0.74}, "work_function_eV": 3.69, "dipole_e_Å": 1.15}], "notes_on_the_results": {"doubts": ["Another proposed path, which might be lower, came to nothing in DFT. It reacted in another way first.", "The single point of the saddle has a force of 0.24 eV/Å, where the run that made its structure had 0.01. That run had no spin, and the single point has moments.", "The single point of the path's end has a force of 0.10 eV/Å, where the run that made its structure had 0.02."]}}], "other_sorts_that_were_searched": [{"sort": "scission of one of its C–H bonds", "equation": "CoCp(CO)₂ → C₇H₄CoO₂* + H*, by C–H scission", "outcome": "The potential ranked it behind those above, so DFT didn't follow it."}], "rates": {"about": "Rates are by transition-state theory, from each named method's energies on r²SCAN+rVV10's structures, with a value for each temperature. The spread is the range of the methods' logarithms. rev-vdW-DF2 and optB88-vdW are close kin, so their agreement shows little. Gases are ideal, with their translation, rigid rotation, symmetry number and spin. Calculated vibrations are r²SCAN+rVV10's harmonic ones, of the whole molecule and of the surface's light atoms that it engages. A small imaginary one counts as real, and any under 50 cm⁻¹ is raised to that. Estimated vibrations come from a rule of ours, which turns a gas's rigid motions into soft vibrations and is fitted to calculated ones, so their prefactors are only typical ones. On 919 calculated states, most of them outside that fit, it misses the free energy's thermal part by 12% on average (about 13-fold in a rate at 280 °C), and by far more with bulky ligands, so it's shifted to match a like calculated state where there is one. Every site is taken to cover 0.2 nm², to match the calculated one, to ignore its neighbours and to trap each molecule that strikes it while it's empty. Desorption follows from that by detailed balance. “At once” marks a constant over kT/h, about 10¹³ s⁻¹, where this theory fails and no spread is given. A reaction's rate is how fast an unreacted site is converted for good, if that were its only reaction. A product can fall back until its by-product leaves, or until a further step uses it up, which is assumed to take a second. Only the time that a site spends unreacted is counted, so a rate can exceed that step's. The rate includes the wait for a molecule, so it can't exceed the collisions, and methods that all reach that limit may still differ on the barrier. Tunnelling, other conformers and a weakly bound molecule's free gliding are left out, so the spread isn't the whole error. These are single steps on an ideal face, and not rates of growth.", "celsius": [150, 250, 350, 450], "gas_pressure_Pa": 10, "log10_collisions_with_a_site_per_second": [4.3, 4.2, 4.2, 4.2], "the_whole_molecule": {"vibrations": "calculated", "entropy_of_adsorption_J_per_mol_K_at_250_C_and_1_bar": -185, "desorption": {"log10_prefactor_per_second_at_250_C": 17.7, "arrhenius_activation_energy_eV_at_250_C": {"r²SCAN+rVV10": 0.86, "rev-vdW-DF2": 0.72, "optB88-vdW": 0.92}, "log10_rate_constant_per_second": {"r²SCAN+rVV10": [7.4, 9.4, 10.7, 11.6], "rev-vdW-DF2": [9.1, 10.7, 11.8, 12.6], "optB88-vdW": [6.7, 8.8, 10.2, 11.2], "spread": [2.4, 1.9, 1.6, 1.4]}}, "log10_share_of_sites_taken_if_it_did_not_react": {"r²SCAN+rVV10": [-3.1, -5.2, -6.5, -7.5], "rev-vdW-DF2": [-4.8, -6.5, -7.6, -8.4], "optB88-vdW": [-2.4, -4.6, -6.1, -7.1], "spread": [2.4, 1.9, 1.5, 1.3]}}, "reactions": [{"equation": "O–H* + CoCp(CO)₂ → O–Co(CO)₂* + CpH", "note": "An approximate top stands in for its transition state, so its rate is rough.", "vibrations": "calculated", "over_its_transition_state_from_the_bound_molecule": {"log10_prefactor_per_second_at_250_C": 14.2, "arrhenius_activation_energy_eV_at_250_C": {"r²SCAN+rVV10": 1.02, "rev-vdW-DF2": 1.03, "optB88-vdW": 0.99}, "log10_rate_constant_per_second": {"r²SCAN+rVV10": [2.0, 4.3, 5.9, 7.1], "rev-vdW-DF2": [1.8, 4.2, 5.8, 7.0], "optB88-vdW": [2.4, 4.6, 6.2, 7.3], "spread": [0.6, 0.4, 0.4, 0.3]}}, "log10_reverse_rate_constant_per_second": {"r²SCAN+rVV10": [9.6, 10.3, 10.7, 11.0], "rev-vdW-DF2": [12.3, 12.5, 12.6, 12.6], "optB88-vdW": [10.6, 11.0, 11.4, 11.6], "spread": [2.7, 2.2, 1.9, 1.6]}, "desorption_of_its_by_product": {"log10_prefactor_per_second_at_250_C": 17.8, "arrhenius_activation_energy_eV_at_250_C": {"r²SCAN+rVV10": 0.75, "rev-vdW-DF2": 0.8, "optB88-vdW": 0.91}, "log10_rate_constant_per_second": {"r²SCAN+rVV10": [8.9, 10.6, 11.8, 12.6], "rev-vdW-DF2": [8.3, 10.1, 11.4, 12.2], "optB88-vdW": [6.9, 9.0, 10.4, 11.4], "spread": [2.0, 1.6, 1.4, 1.2]}}, "log10_chance_that_a_colliding_molecule_reacts_before_it_leaves": {"r²SCAN+rVV10": [-6.1, -5.2, -4.8, -4.6], "rev-vdW-DF2": [-11.2, -8.9, -7.3, -6.2], "optB88-vdW": [-8.0, -6.2, -5.1, -4.4], "spread": [5.1, 3.7, 2.5, 1.8]}, "log10_rate_per_site_per_second_if_it_were_the_only_reaction": {"r²SCAN+rVV10": [-1.8, -1.0, -0.6, -0.4], "rev-vdW-DF2": [-7.0, -4.6, -3.1, -2.0], "optB88-vdW": [-3.7, -2.0, -0.9, -0.2], "spread": [5.2, 3.6, 2.5, 1.8]}}, {"equation": "CoCp(CO)₂ → Co(C₅H₅)(CO)* + CO", "vibrations": "calculated and estimated", "over_its_transition_state_from_the_bound_molecule": {"log10_prefactor_per_second_at_250_C": 13.0, "log10_rate_constant_per_second": {"r²SCAN+rVV10": [-9.6, -5.3, -2.4, -0.2], "rev-vdW-DF2": [-9.3, -5.1, -2.2, -0.1], "optB88-vdW": [-8.4, -4.3, -1.5, 0.5], "spread": [1.2, 1.0, 0.9, 0.7]}}, "log10_rate_per_site_per_second_if_it_were_the_only_reaction": {"r²SCAN+rVV10": [-12.8, -10.5, -8.9, -7.7], "rev-vdW-DF2": [-14.1, -11.6, -9.8, -8.5], "optB88-vdW": [-10.9, -9.0, -7.6, -6.6], "spread": [3.2, 2.6, 2.2, 1.9]}}]}, "run_times": ["placing of the adsorbate's starts, by geometry alone: 3 s on 4 vCPUs (Intel Xeon).", "relaxations with a learned potential, and not DFT, 2 runs (127 atoms): 3 to 47 s each on one shared H100.", "anneals by molecular dynamics, and relaxations with a learned potential, and not DFT, 3 runs (116 to 127 atoms): 40 to 84 s each on one shared H100.", "search for poses with the learned potential PET-MAD-S 1.6.0 and D3 (127 atoms): 1,107 s on 16 vCPUs (AMD EPYC).", "r²SCAN+rVV10 relaxation in our DFT code, with the learned potential PET-MAD choosing the steps, 12 runs (112 to 127 atoms): 161 to 707 s each on 16 vCPUs (AMD EPYC, Intel Xeon).", "r²SCAN+rVV10 single point in our DFT code, with a search for lower electronic states, 15 runs (112 to 127 atoms): 507 to 4,089 s each on 16 vCPUs (AMD EPYC, Intel Xeon).", "r²SCAN+rVV10 relaxation of a molecule in our DFT code, with the learned potential PET-MAD choosing the steps, 3 runs (2 to 15 atoms): 38 to 67 s each on 8 vCPUs (AMD EPYC, Intel Xeon).", "r²SCAN+rVV10 single point of a molecule in our DFT code, with a search for lower electronic states, 3 runs (2 to 15 atoms): 47 to 68 s each on 8 vCPUs (AMD EPYC, Intel Xeon).", "search for the step's paths with the learned potential PET-MAD and D3(BJ), 3 runs (127 atoms): 2,655 to 3,646 s each on 32 vCPUs (AMD EPYC, Intel Xeon).", "r²SCAN+rVV10 search for saddles and their ends in our DFT code, with the learned potential PET-MAD choosing the steps, 3 runs (127 atoms): 3,870 to 54,158 s each on 32 vCPUs (AMD EPYC, Intel Xeon).", "r²SCAN+rVV10 relaxation in our DFT code, with the learned potential PET-MAD choosing the steps, 4 runs (116 to 127 atoms): 519 to 2,157 s each on 32 vCPUs (AMD EPYC, Intel Xeon).", "r²SCAN+rVV10 single point in our DFT code, with a search for lower electronic states, 5 runs (116 to 127 atoms): 297 to 1,159 s each on 32 vCPUs (AMD EPYC, Intel Xeon).", "rev-vdW-DF2 single point of a molecule in our DFT code, with a search for lower electronic states, 3 runs (2 to 15 atoms): 20 to 50 s each on 8 vCPUs (AMD EPYC, Intel Xeon).", "optB88-vdW single point of a molecule in our DFT code, with a search for lower electronic states, 3 runs (2 to 15 atoms): 20 to 51 s each on 8 vCPUs (AMD EPYC, Intel Xeon).", "RPBE single point of a molecule in our DFT code, with a search for lower electronic states, 3 runs (2 to 15 atoms): 13 to 68 s each on 8 vCPUs (Intel Xeon).", "rev-vdW-DF2 single point in our DFT code, with a search for lower electronic states, 2 runs (112 to 127 atoms): 263 to 561 s each on 16 vCPUs (AMD EPYC).", "optB88-vdW single point in our DFT code, with a search for lower electronic states, 2 runs (112 to 127 atoms): 258 to 788 s each on 16 vCPUs (AMD EPYC, Intel Xeon).", "RPBE single point in our DFT code, with a search for lower electronic states, 2 runs (112 to 127 atoms): 255 to 749 s each on 16 vCPUs (AMD EPYC, Intel Xeon).", "rev-vdW-DF2 single points on 5 structures in our DFT code, with a search for lower electronic states (127 atoms): 1,930 s on 32 vCPUs (AMD EPYC).", "optB88-vdW single points on 5 structures in our DFT code, with a search for lower electronic states (127 atoms): 3,496 s on 32 vCPUs (Intel Xeon).", "RPBE single points on 5 structures in our DFT code, with a search for lower electronic states (127 atoms): 1,714 s on 32 vCPUs (Intel Xeon).", "rev-vdW-DF2 single points on 4 structures in our DFT code, with a search for lower electronic states (127 atoms): 2,308 s on 32 vCPUs (Intel Xeon).", "optB88-vdW single points on 4 structures in our DFT code, with a search for lower electronic states (127 atoms): 993 s on 32 vCPUs (AMD EPYC).", "RPBE single points on 4 structures in our DFT code, with a search for lower electronic states (127 atoms): 1,140 s on 32 vCPUs (Intel Xeon).", "r²SCAN+rVV10 force constants by finite differences in our DFT code, 14 runs (112 to 127 atoms): 810 to 5,041 s each on 16 vCPUs (AMD EPYC, Intel Xeon).", "r²SCAN+rVV10 force constants by finite differences in our DFT code, 2 runs (11 to 15 atoms): 485 to 913 s each on 8 vCPUs (AMD EPYC, Intel Xeon).", "r²SCAN+rVV10 force constants by finite differences in our DFT code, 10 runs (116 to 127 atoms): 1,542 to 5,284 s each on 32 vCPUs (AMD EPYC, Intel Xeon).", "rev-vdW-DF2 single point in our DFT code, with a search for lower electronic states, 2 runs (127 atoms): 187 to 366 s each on 32 vCPUs (AMD EPYC, Intel Xeon).", "optB88-vdW single point in our DFT code, with a search for lower electronic states, 2 runs (127 atoms): 174 to 208 s each on 32 vCPUs (AMD EPYC).", "RPBE single point in our DFT code, with a search for lower electronic states, 2 runs (127 atoms): 206 to 359 s each on 32 vCPUs (AMD EPYC, Intel Xeon)."]}